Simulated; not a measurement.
{"formula": "In3VO7", "space_group": "Cmcm", "property": "Seebeck coefficient against doping and temperature", "of": {"carriers": "electrons"}, "method": {"name": "Boltzmann equation at a constant relaxation time, on r²SCAN's bands with spin–orbit coupling", "program": "The DFT code and BoltzTraP2 26.3.1", "known_error": "In our only tests with gaps over 1 eV in r²SCAN, on three oxides and TiCoSb, whose gaps reach 2.2 eV, it fell short of all 14 measured coefficients, typically by a third."}, "notes": ["BoltzTraP2 interpolated the bands from 166 k-points that symmetry leaves distinct, and misses further points near the edges by about 3 meV.", "Each mass is that of one parabolic band with as many electrons and the same conductivity or Seebeck coefficient.", "The values without an axis are for grains of all orientations side by side.", "While one sign of carrier conducts, the coefficient depends on how the relaxation time changes with energy, and not on its length. The second set of values has scattering in proportion to the density of states, which in doped crystals missed measurements by more, nearly always falling short, and sometimes had the wrong sign.", "Doping only moves the Fermi level in the static crystal's bands, which is crude at 10²¹ per cm³. Phonon drag and polarons are left out, and whether the crystal can be so doped or so heated isn't calculated.", "The remaining notes are on the crystal's structure and ground state.", "The gap in r²SCAN is typically 20 to 30% too narrow, by our tests."], "caution": "Some of these results are doubtful; see the notes after them.", "values": {"net_doping_per_cm3": [1e+18, 1e+19, 1e+20, 1e+21], "seebeck_coefficient_microvolt_per_K": {"300 K": [-600, -404, -227, -82], "600 K": [-713, -515, -320, -142], "900 K": [-767, -568, -371, -184]}, "seebeck_coefficient_with_scattering_by_density_of_states_microvolt_per_K": {"300 K": [-482, -287, -122, -55], "600 K": [-624, -427, -240, -100], "900 K": [-701, -504, -310, -145]}, "seebeck_coefficient_by_axis_microvolt_per_K": {"a": {"300 K": [-602, -407, -229, -71], "600 K": [-699, -501, -305, -117], "900 K": [-735, -537, -339, -143]}, "b": {"300 K": [-599, -403, -228, -77], "600 K": [-705, -507, -311, -127], "900 K": [-745, -546, -349, -154]}, "c": {"300 K": [-599, -404, -226, -88], "600 K": [-720, -523, -328, -154], "900 K": [-782, -583, -386, -201]}}, "conductivity_over_relaxation_time_1e18_per_ohm_m_s": {"300 K": [0.019, 0.19, 1.8, 15], "600 K": [0.016, 0.16, 1.5, 14], "900 K": [0.014, 0.14, 1.4, 13]}, "conductivity_over_relaxation_time_by_axis_1e18_per_ohm_m_s": {"a": {"300 K": [0.015, 0.15, 1.4, 11], "600 K": [0.012, 0.12, 1.1, 9.5], "900 K": [0.0094, 0.094, 0.92, 7.9]}, "b": {"300 K": [0.0079, 0.078, 0.73, 6.0], "600 K": [0.0063, 0.063, 0.61, 5.4], "900 K": [0.0053, 0.053, 0.52, 4.6]}, "c": {"300 K": [0.035, 0.34, 3.2, 27], "600 K": [0.029, 0.29, 2.9, 27], "900 K": [0.028, 0.27, 2.7, 27]}}, "undoped_seebeck_coefficient_microvolt_per_K": {"900 K": -397}, "undoped_seebeck_coefficient_with_scattering_by_density_of_states_microvolt_per_K": {"900 K": -674}, "undoped_seebeck_coefficient_by_axis_microvolt_per_K": {"a": {"900 K": 83}, "b": {"900 K": -148}, "c": {"900 K": -751}}, "undoped_conductivity_over_relaxation_time_1e18_per_ohm_m_s": {"900 K": 0.00029}, "undoped_conductivity_over_relaxation_time_by_axis_1e18_per_ohm_m_s": {"a": {"900 K": 0.00028}, "b": {"900 K": 0.00013}, "c": {"900 K": 0.00047}}, "undoped_carriers_of_each_sign_per_cm3": {"900 K": 1.4e+16}, "fermi_level_above_the_conduction_band_bottom_eV": {"300 K": [-0.1, -0.04, 0.02, 0.13], "600 K": [-0.29, -0.17, -0.04, 0.11], "900 K": [-0.49, -0.31, -0.13, 0.08]}, "conductivity_mass_in_electron_masses": {"300 K": [1.5, 1.5, 1.6, 1.9], "600 K": [1.8, 1.8, 1.8, 2.0], "900 K": [2.0, 2.0, 2.0, 2.2]}, "seebeck_mass_in_electron_masses": {"300 K": [2.3, 2.3, 2.6, 2.9], "600 K": [2.7, 2.7, 2.8, 2.8], "900 K": [2.8, 2.8, 2.8, 2.8]}, "highest_power_factor_over_relaxation_time_1e10_W_per_m_K2_s": {"300 K": 12, "600 K": 28, "900 K": 44}, "doping_at_that_power_factor_per_cm3": {"300 K": 4e+20, "600 K": 8e+20, "900 K": 1e+21}, "seebeck_coefficient_at_that_power_factor_microvolt_per_K": {"300 K": -138, "600 K": -155, "900 K": -184}, "gap_of_these_bands_eV": 1.72}, "structure": {"cell": {"a": 10.263, "b": 7.384, "c": 6.953}, "sites": [["In", "4c", 0, 0.4403, 0.25], ["In", "8d", 0.25, 0.25, 0], ["V", "4c", 0, 0.9779, 0.25], ["O", "4a", 0, 0, 0], ["O", "8e", 0.3652, 0, 0], ["O", "8g", 0.1268, 0.1952, 0.25], ["O", "8g", 0.1326, 0.8257, 0.25]], "relaxed_in": "r²SCAN", "starting_structure": "a calculated one from the Alexandria database"}, "ground_state": {"method": "r²SCAN", "program": "dft", "energy_above_hull_meV_per_atom": 66, "magnetic_order": "none"}, "notes_on_the_results": {"notes": ["The bands have a gap of 1.72 eV, against a gap of 1.73 eV without spin–orbit coupling.", "Within 0.3 eV of their bottom, the conduction bands have minima at the zone-boundary point k = (1, 0, 0) (one valley) and at the zone-boundary point k = (1, 0, 0) (one valley, 0.15 eV higher). Here k is in the reciprocal axes of the conventional cell. Valleys with a barrier of under 15 meV between them count as one.", "The undoped values hang on the gap, and the coefficient above all on the assumption that electrons and holes have the same relaxation time. At 900 K they hold only for a perfect crystal, since a real one's defects can outnumber so few carriers. At 900 K the coefficient can be tens of μV/K off, since the sums count no state over 18 kT from the Fermi level. At 300 and 600 K the gap is too wide for the sums to give them.", "The highest power factor is sought among the dopings of 10¹⁷ to 10²¹ per cm³ that give the coefficient the carriers' own sign, and leave the Fermi level within 0.5 eV of the gap. At 900 K it is still rising at one of those limits."]}, "run_times": {"this_property": ["r²SCAN+SOC single point with band energies, 3 runs (22 atoms, 36 k-points): from 17 s (bands at 32 k-points) to 72 s (bands at 161 k-points) on 16 vCPUs (AMD EPYC), summing to 1.8 min.", "BoltzTraP2, band interpolation and Boltzmann transport (22 atoms, 18 bands, 166 irreducible k-points): 7 s on 4 vCPUs (AMD EPYC).", "BoltzTraP2, band interpolation and search for valleys (22 atoms, 18 bands, 166 irreducible k-points): 3 s on 4 vCPUs (AMD EPYC).", "Together these used 29 vCPU-minutes."]}}